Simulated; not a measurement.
{"formula": "SmYbSe3", "space_group": "Cmcm", "property": "dielectric response", "method": {"name": "PBEsol+U (U = 5.4 eV on Yb) perturbation theory, at 0 K", "program": "our DFT code", "known_error": "In our tests of PBEsol on magnetic insulators, nearly all with a U, the electronic permittivity was typically 17% above the measured one (17 crystals, whose mean errors ran from 5 to 40%), and the static one typically 15% off, mostly too high, and at worst by about 43% (19, many measured at room temperature)."}, "notes": ["HSE06, or a U, can also open a gap in a crystal that is really a metal, and an insulator's response then doesn't apply to it.", "The remaining notes are on the crystal's structure and ground state.", "Sm is calculated as trivalent, with its 4f electrons held in the core, so their moment and levels are left out. Its PAW file is pslibrary's, regenerated with an added f projector that was set by agreement with VASP.", "r²SCAN binds trivalent Yb too weakly, by about 0.6 eV for each Yb atom beyond its usual error, and divalent YbCl₂ by 0.4, in our tests against measurement. It also puts Yb's filled 4f levels too high, which narrows the gap of a compound of divalent Yb or closes it.", "The ground state's values with spin–orbit coupling are our DFT code's without it, plus the changes that VASP finds in r²SCAN, since our DFT code can't add it with our PAW files that hold 4f electrons in the core.", "r²SCAN+rVV10 can give a metal moments that are too large, or that the real one lacks, and can choose the wrong order."], "caution": "Some of these results are doubtful; see the notes after them.", "structure": {"cell": {"a": 3.988, "b": 13.066, "c": 9.853}, "sites": [["Sm", "4c", 0, 0.251, 0.25], ["Yb", "4a", 0, 0, 0], ["Se", "4c", 0, 0.9097, 0.25], ["Se", "8f", 0, 0.3541, 0.5676]], "relaxed_in": "r²SCAN+rVV10", "starting_structure": "a measured one from the Crystallography Open Database"}, "values": {"static_permittivity": null, "electronic_permittivity": null, "ionic_permittivity": null, "refractive_index": null, "principal_refractive_indices": null, "birefringence": null, "reflectance_below_the_gap": null, "electronic_polarisability_Å3_per_formula_unit": null, "static_permittivity_tensor": null, "electronic_permittivity_tensor": null, "born_charges_e": null, "infrared_active_frequencies_cm-1": null, "permittivity_that_each_adds": null, "other_optical_frequencies_cm-1": null, "highest_polar_longitudinal_frequency_cm-1": null}, "ground_state": {"method": "r²SCAN+rVV10", "program": "our DFT code", "energy_above_hull_meV_per_atom": 41, "magnetic_order_without_the_4f_moments_of_Sm": "antiferromagnetic"}, "notes_on_the_results": {"notes": ["No permittivity is given. In r²SCAN+rVV10 the gap is under 0.3 eV, so the crystal was relaxed again in PBEsol+U, with a U of 5.4 eV on Yb. These results are for that crystal, and the structure that is given is the one from which it began. The new cell is 1.3% smaller. In PBEsol+U the crystal has no gap, so it screens a steady field completely.", "The crystal has no gap in r²SCAN+rVV10, and a separate run found one of 1.01 eV in HSE06. That gap is without spin–orbit coupling, which could narrow or close it.", "The remaining notes are on the crystal's structure and ground state.", "With an open 4f shell on Yb, the crystal may really have a gap: in our tests r²SCAN left none in NaYbS₂, to which HSE06 gave 2.2 eV."]}, "run_times": {"this_property": ["Our DFT code, PBEsol+U single point, 4 runs (20 atoms, spin-polarised): from 53 s (12 k-points, light settings) to 11 min (20 k-points) on 4 vCPUs (AMD EPYC), summing to 14 min.", "Our DFT code, PBEsol+U single point, 3 runs (20 atoms, spin-polarised): from 65 s (12 k-points, light settings) to 2.8 min (180 k-points) on 16 vCPUs (AMD EPYC), summing to 5.5 min.", "Our DFT code, PBEsol+U search for the lowest filling of the orbitals, 2 runs (20 atoms, 6 k-points, spin-polarised, light settings): 27 s to 9.3 min each on 4 vCPUs (AMD EPYC).", "Our DFT code, PBEsol+U relaxation (20 atoms, 80 k-points, spin-polarised, 8 steps): 9.7 min on 16 vCPUs (AMD EPYC).", "Our DFT code, PBEsol+U single point with band energies (20 atoms, 180 k-points, bands at 174 k-points, spin-polarised): 3.6 min on 16 vCPUs (AMD EPYC).", "Our DFT code, PBEsol+U single point with band energies (20 atoms, 180 k-points, bands at 174 k-points, spin-polarised): 7.6 min on 32 vCPUs (AMD EPYC).", "Together these used 11 vCPU-hours."]}}